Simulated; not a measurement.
{"formula": "MgTi2O5", "space_group": "Cmc2_1", "property": "band gap", "method": {"name": "HSE06, without phonons or spin–orbit coupling, but for the values that name the coupling", "program": "dft"}, "notes": ["HSE06's band edges were sought on its k-mesh, at points where the ground state's bands lie at or near their edges, and where its own levels pointed to a narrower gap. So a place that symmetry doesn't fix is usually taken from those bands, and is only rough.", "Coordinates of k are in the reciprocal axes of the conventional cell."], "structure": {"cell": {"a": 3.742, "b": 9.848, "c": 9.85}, "sites": [["Mg", "4a", 0, 0.1438, 0], ["Ti", "4a", 0, 0.1348, 0.3787], ["Ti", "4a", 0, 0.1852, 0.6824], ["O", "4a", 0, 0.043, 0.8141], ["O", "4a", 0, 0.0482, 0.5527], ["O", "4a", 0, 0.2539, 0.1974], ["O", "4a", 0, 0.2935, 0.5129], ["O", "4a", 0, 0.3186, 0.8549]], "relaxed_in": "r²SCAN", "starting_structure": "a calculated one from the Materials Project"}, "values": {"band_gap_eV": 4.49, "gap_type": "indirect, but nearly direct", "valence_top_at": "near k = (0.24, 0, 0)", "conduction_bottom_at": "Γ", "least_direct_gap_eV": 4.51, "least_direct_gap_at": "Γ", "band_gap_with_spin_orbit_eV": 4.49}, "measured": ["Measured on MgTi2O5 (Cmcm): band gap 3.6 eV (298 K).", "Measured on MgTi2O5 (alloy, Cmcm): band gap 3.4 eV.", "Measured on MgTi2O5 (pseudobrookite, Cmcm): band gap 3.4 eV."], "ground_state": {"method": "r²SCAN", "program": "dft", "energy_above_hull_meV_per_atom": 23, "band_gap_eV": 3.25, "magnetic_order": "none"}, "notes_on_the_results": {"notes": ["Spin–orbit coupling doesn't change the gap in r²SCAN on this structure, and so is taken not to change HSE06's.", "The remaining notes are on the crystal's structure and ground state.", "The crystal lies 23 meV per atom above another structure of this formula, one from the Materials Project in space group Cmcm."], "on_the_method": {"known_error": "In our tests on 35 oxides of early transition metals to which it gave over 4 eV, HSE06's gap was always wider than the measured one, mostly an edge of absorption, by 1.0 eV on average."}}, "run_times": {"this_property": ["HSE06 single point with band energies (16 atoms, 30 k-points, bands at 6 k-points): 17 s on 16 vCPUs (AMD EPYC).", "r²SCAN+SOC single point with band energies (16 atoms, 48 k-points, with a search for the band edges over many further k-points): 33 s on 16 vCPUs (AMD EPYC).", "Together these used 13 vCPU-minutes.", "Of these, the runs added for a study of the band edges with spin–orbit coupling (methods run: r²SCAN+SOC) used 8.8 vCPU-minutes.", "A calculation may also rest on runs that weren't added for it."]}}